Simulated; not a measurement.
{"formula": "TlPt2Se3", "space_group": "P-3m1", "property": "point defect", "of": {"defect": "Cl on Se's site"}, "method": {"name": "r²SCAN supercell at one k-point, searched from several starting structures in PBEsol, corrected for its size, and set against HSE06's band edges", "program": "VASP 6.6.1, with our DFT code for the band edges and the permittivity, and pydefect 0.10.1 for the correction"}, "notes": ["Charges from +1 to −1 were calculated, in a supercell of 48 atoms whose images lie 9.6 Å apart. There, at one mean-value k-point, away from Γ, VASP relaxed twelve defect structures with PBEsol, and then, with r²SCAN, the best at each charge that the defect held. A relaxation stops, often at its first step in the second functional, once it is predicted to gain under 4 meV more in the first or 8 meV in the second, and that gain is counted. One that runs out of steps may have up to 50 meV left. The size correction (after Kumagai and Oba) uses a static permittivity of 18 to 20 by axis.", "Cl₂ is taken as no richer than at 1000 K and 1 bar, and all else is at 0 K."], "caution": "Some of these results are doubtful; see the notes after them.", "structure": {"cell": {"a": 7.465, "c": 6.019}, "sites": [["Tl", "2d", "1/3", "2/3", 0.3448], ["Pt", "1a", 0, 0, 0], ["Pt", "3e", 0.5, 0, 0], ["Se", "6i", 0.1695, 0.8305, 0.7916]], "relaxed_in": "r²SCAN", "starting_structure": "a calculated one from the Materials Project"}, "values": {"host_band_gap_eV": 0.99, "stable_charges": [1, 0, -1], "transition_levels": [{"charges": "+1/0", "above_valence_band_eV": 0.52, "below_conduction_band_eV": 0.47}, {"charges": "0/-1", "above_valence_band_eV": 0.86, "below_conduction_band_eV": 0.13}], "formation_energy_with_fermi_level_at_valence_band_top_eV": {"+1": 0.84, "0": 1.35, "-1": 2.21}, "formation_energy_with_fermi_level_in_mid_gap_eV": 1.33, "growth_for_these_energies": {"favours_the_defect": "most", "chemical_potentials_from_elements_at_0_K_eV": {"Cl": -1.38, "Se": -0.58}, "in_equilibrium_with": ["solid PtSe₂ from the Materials Project", "solid TlCl from the Materials Project", "solid Pt₅Se₄ from the Materials Project"]}, "unpaired_electrons": {"+1": 0, "0": 1, "-1": 0}, "capture_of_a_carrier": {"charge_before": 0, "captures": "hole", "zero_phonon_line_eV": 0.52, "relaxation_energy_eV": 0.23, "mean_phonon_energy_meV": 14, "huang_rhys_factor": 15.9, "classical_barrier_to_nonradiative_capture_eV": 0.09, "emission_peak_if_radiative_eV": 0.29, "emission_width_at_300_K_eV": 0.26}}, "ground_state": {"method": "r²SCAN", "program": "our DFT code", "energy_above_hull_meV_per_atom": 0, "magnetic_order": "none"}, "notes_on_the_results": {"notes": ["Aligned by the mean electrostatic potential, HSE06's valence-band top lies 0.12 eV below r²SCAN's, and its conduction-band bottom 0.18 eV above r²SCAN's, whose gap is 0.69 eV with the supercell's settings. These values leave out spin–orbit coupling, which narrows the ground state's gap by 0.03 eV. Unless it is said below, a deep level stays put while those edges move, so its depth changes by that edge's shift.", "At a charge of +1, it has 3 Pt at 2.44 to 2.55 Å, where Se had 3 Pt at 2.48 to 2.53 Å. At a charge of 0, with one unpaired electron and 70% of the atoms' spin on one Pt and one Se, it has 3 Pt at 2.41 to 2.92 Å, where Se had 3 Pt at 2.48 to 2.53 Å, and lies 0.3 Å off the site. At a charge of −1, it has 2 Pt at 2.42 Å, where Se had 3 Pt at 2.48 to 2.53 Å (of which 1 Pt is now 3.07 Å away), and lies 0.4 Å off the site.", "At a charge of 0 the defect can capture a hole from the valence-band top, which frees 0.52 eV. The atoms then move, by 5.2 amu^½ Å in mass-weighted distance, and give 0.23 eV to phonons, so the emission peaks at 0.29 eV. By the forces that set off that motion, the phonons' mean energy is 14 meV, and so the Huang–Rhys factor is 16. That makes the band 0.13 eV wide at half its height in the cold, and 0.26 eV at 300 K. The two states' parabolas cross 0.09 eV up, which is the classical barrier to capture without light. Any error in HSE06's gap passes into these energies. Stiff modes rule the phonons' mean energy, so the Huang–Rhys factor is a lower bound. In our tests in GaN, this method's emission peaks were 0.15 to 0.9 eV too low.", "The level (0/−1) lies inside r²SCAN's own conduction band, and would leave the gap if it moved with that edge to HSE06's. Only the nearest neighbours are listed, so longer bonds may be left out.", "The remaining notes are on the crystal's structure and ground state.", "Without spin–orbit coupling, a narrow gap in r²SCAN of a compound of Sb, Te, Hg or Tl can be too wide as well as too narrow."], "on_the_method": {"known_error": "Twenty donors' levels were 0.15 eV from measured ones on average, but the seven deeper than 0.1 eV were 0.4 off and the worst 1.4; formation energies were 0.5 eV off for Schottky and Frenkel pairs, nearly all in halides, and a like calculation of neutral oxygen vacancies was 0.8 eV off."}}, "run_times": {"this_property": ["Our DFT code, r²SCAN single point, 2 runs (12 atoms): 5 s (36 k-points) and 16 s (150 k-points) on 4 vCPUs.", "Our DFT code, HSE06 single point with band energies (12 atoms, 80 k-points, bands at 7 k-points): 3.2 min on 16 vCPUs (AMD EPYC).", "Our DFT code, HSE06 single point (12 atoms, 80 k-points): 78 s on 16 vCPUs (AMD EPYC).", "Our DFT code, r²SCAN single point with band energies (12 atoms, 80 k-points, bands at 4 k-points): 11 s on 4 vCPUs (AMD EPYC).", "Our DFT code, r²SCAN DFPT Γ-point phonons, permittivity and Born charges with their ground state (12 atoms, 5×5×5 k-mesh, 175-point k-mesh for the density and further k-points of its own for the field's response): 99 s on 16 vCPUs (AMD EPYC).", "pydefect, finite-size charge corrections, 13 runs: 2 to 4 s each on 4 vCPUs, summing to 37 s.", "Its runs, timed or not, include those on the perfect crystal, and any on an element, but not those behind its hull of competing phases."]}}